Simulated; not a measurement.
{"material": "amorphous MgO on 4H-SiC", "family": "amorphous insulators on GaN and silicon carbide", "design": {"channel": "4H-SiC", "host": "Mg", "guest": null, "share": 0.3, "nitrogen": 0}, "what": "one cell of amorphous MgO", "formula": "Mg66O66", "method": "Quenched from the melt with the learned potential PET-MAD, which also gave the vibrations, and relaxed with its cell in r²SCAN (our DFT code). The gap with vibrations is from one snapshot, so its difference from the gap at rest is noisy. A gap is at Γ. It passes over one filled level for every 20 anions, and up to as many empty ones that are spread over fewer than ten atoms. The optical permittivity is from r²SCAN in VASP.", "check_against_measurements": {"summary": "Barriers for holes were compared with 18 photoemission values from three groups, mostly of simple oxides on GaN. A change of insulator within one group's values was 0.63 eV off, against 1.03 eV for predicting no change, but among the metal oxides alone it was hardly better than predicting no change. Barriers for electrons failed the same check (1.6 eV off, no better than no change), and oxynitrides, the interface's own dipole and the other properties are unchecked.", "properties": {"barrier for holes": {"bar": "missed, with an error in a change of 0.63 eV, where 0.5 was allowed and predicting no change gives 1.03", "least_change_taken_as_resolved": "0.65 eV"}}, "failed": {"barrier for electrons": "an error in a change of 1.63 eV, against a bar of 0.50 and 1.60 for predicting no change"}}, "known_limit": "Against 12 measured cases on GaN and SiC, ten of this method's conduction edges were within about 0.8 eV, as often high as low. MgO's was about 3 eV too low, and that of an oxide of Al and Ti 1.5 eV too high. So a change in the barrier for electrons between insulators was no better than predicting none.", "caveats": ["By our own rule, a cell is partly crystallised if its cations' strongest Bragg peak is over half a perfect crystal's. Glassy ones have 0.15 to 0.4 of it, and some lie between.", "The hybrid's gaps of these glasses can miss those of real films by about 2 eV either way. Silica's is 9.9 eV against a measured 8.9 (Afanas'ev and Stesmans, 2000), and MgO's barriers on GaN are 2.3 eV for holes and 0.1 for electrons, against a measured 1.2 and 2.8 (Supardan and colleagues, 2019)."], "quench_ps": 13.8, "partly_crystallised": false, "density_g_cm3": 3.004, "optical_permittivity_zz": 2.96, "gap_ev": {"r2scan": 3.478, "hse06": 4.399, "dielectric_dependent_pbe0": 5.963, "dielectric_dependent_pbe0_with_vibrations": 5.755}, "cations": {"Mg": {"anions_around": 4.758, "median_bond_angstrom": 2.034}}, "largest_force_left_ev_angstrom": 0.024, "structure_from_learned_potential": {"lattice_angstrom": [[11.423, 0.0, 0.0], [0.0, 11.423, 0.0], [0.0, 0.0, 11.423]], "sites_fractional": [["Mg", 0.9336, 0.026, 0.1509], ["Mg", 0.5849, 0.1316, 0.2565], ["Mg", 0.7846, 0.2089, 0.0761], ["O", 0.388, 0.7892, 0.6777], ["O", 0.805, 0.4331, 0.4636], ["Mg", 0.1211, 0.8667, 0.1579], ["Mg", 0.5758, 0.0667, 0.0174], ["Mg", 0.7825, 0.5707, 0.5653], ["Mg", 0.3402, 0.6456, 0.7651], ["O", 0.2961, 0.2273, 0.5829], ["O", 0.4342, 0.7906, 0.2487], ["Mg", 0.883, 0.4256, 0.7714], ["O", 0.63, 0.5485, 0.0877], ["O", 0.611, 0.5803, 0.566], ["O", 0.4324, 0.1798, 0.3358], ["O", 0.6499, 0.2819, 0.3439], ["O", 0.1115, 0.0315, 0.2133], ["O", 0.8731, 0.3111, 0.9344], ["Mg", 0.7475, 0.452, 0.9919], ["Mg", 0.0573, 0.7298, 0.7506], ["Mg", 0.8012, 0.8042, 0.6272], ["O", 0.1492, 0.7942, 0.3087], ["Mg", 0.3883, 0.8179, 0.5115], ["O", 0.0997, 0.5772, 0.4055], ["O", 0.8433, 0.9317, 0.268], ["Mg", 0.1688, 0.9725, 0.3835], ["Mg", 0.1108, 0.4811, 0.6996], ["O", 0.8721, 0.5798, 0.0028], ["O", 0.2866, 0.5015, 0.6735], ["Mg", 0.6297, 0.0025, 0.787], ["O", 0.0931, 0.4083, 0.0412], ["Mg", 0.2956, 0.3993, 0.821], ["O", 0.555, 0.5196, 0.3197], ["Mg", 0.8307, 0.6696, 0.856], ["Mg", 0.2839, 0.2287, 0.4068], ["Mg", 0.223, 0.0706, 0.0834], ["Mg", 0.1266, 0.256, 0.6178], ["Mg", 0.3307, 0.1469, 0.8854], ["O", 0.2544, 0.5577, 0.2166], ["O", 0.6167, 0.1597, 0.8697], ["Mg", 0.8264, 0.7737, 0.3393], ["Mg", 0.7215, 0.8947, 0.1394], ["O", 0.5227, 0.6336, 0.806], ["O", 0.2981, 0.4152, 0.4281], ["Mg", 0.2396, 0.5821, 0.5163], ["Mg", 0.8256, 0.3048, 0.3226], ["O", 0.7537, 0.7912, 0.986], ["O", 0.5412, 0.0859, 0.6314], ["O", 0.0878, 0.9115, 0.77], ["Mg", 0.3657, 0.8821, 0.8219], ["Mg", 0.7857, 0.1957, 0.8272], ["Mg", 0.7953, 0.0327, 0.399], ["O", 0.8974, 0.7978, 0.7679], ["Mg", 0.3836, 0.2353, 0.1818], ["Mg", 0.5874, 0.7726, 0.909], ["Mg", 0.0461, 0.7441, 0.4688], ["O", 0.4577, 0.7148, 0.0268], ["Mg", 0.3638, 0.074, 0.6149], ["O", 0.8764, 0.1786, 0.4354], ["O", 0.7791, 0.0374, 0.0494], ["Mg", 0.3738, 0.3777, 0.5785], ["O", 0.0035, 0.3763, 0.3051], ["O", 0.5567, 0.8155, 0.4839], ["Mg", 0.2987, 0.7105, 0.2989], ["O", 0.1321, 0.1504, 0.4254], ["O", 0.566, 0.9731, 0.1642], ["Mg", 0.1661, 0.4303, 0.3185], ["O", 0.1415, 0.3318, 0.7842], ["O", 0.9131, 0.6701, 0.2315], ["Mg", 0.4282, 0.8809, 0.0934], ["Mg", 0.061, 0.2812, 0.9276], ["O", 0.2564, 0.8984, 0.0524], ["Mg", 0.4997, 0.5448, 0.9639], ["Mg", 0.9994, 0.0793, 0.5033], ["O", 0.789, 0.4014, 0.1655], ["O", 0.9251, 0.1993, 0.1736], ["O", 0.4318, 0.3924, 0.1356], ["Mg", 0.8468, 0.9288, 0.9257], ["O", 0.512, 0.93, 0.912], ["O", 0.2242, 0.2863, 0.2266], ["O", 0.0218, 0.1274, 0.6653], ["O", 0.0537, 0.9165, 0.5065], ["Mg", 0.9704, 0.4747, 0.4421], ["Mg", 0.9568, 0.3699, 0.1378], ["O", 0.0083, 0.3928, 0.5934], ["O", 0.6122, 0.2252, 0.1064], ["O", 0.6255, 0.0356, 0.3969], ["O", 0.8681, 0.703, 0.4968], ["O", 0.809, 0.0323, 0.7997], ["Mg", 0.527, 0.2871, 0.9614], ["Mg", 0.2802, 0.681, 0.0113], ["O", 0.3174, 0.5195, 0.9423], ["O", 0.7713, 0.3078, 0.7032], ["Mg", 0.2618, 0.4315, 0.0895], ["Mg", 0.93, 0.974, 0.6959], ["Mg", 0.628, 0.422, 0.4537], ["Mg", 0.8615, 0.2905, 0.5645], ["O", 0.9888, 0.8959, 0.035], ["O", 0.1451, 0.705, 0.607], ["Mg", 0.1317, 0.0736, 0.7848], ["Mg", 0.607, 0.3905, 0.1956], ["Mg", 0.0707, 0.2009, 0.2738], ["Mg", 0.5495, 0.7254, 0.6568], ["O", 0.2956, 0.9553, 0.5059], ["Mg", 0.6318, 0.9555, 0.5558], ["O", 0.6763, 0.7495, 0.2558], ["Mg", 0.0836, 0.6408, 0.2399], ["O", 0.3869, 0.1306, 0.0467], ["Mg", 0.5447, 0.6708, 0.1741], ["Mg", 0.6201, 0.4991, 0.7369], ["O", 0.6086, 0.4196, 0.8911], ["Mg", 0.1315, 0.8651, 0.9312], ["Mg", 0.1837, 0.8822, 0.6223], ["Mg", 0.0438, 0.5536, 0.9709], ["O", 0.5386, 0.3356, 0.5768], ["Mg", 0.5422, 0.654, 0.4239], ["O", 0.7805, 0.5597, 0.7375], ["O", 0.4133, 0.2818, 0.826], ["Mg", 0.5536, 0.1873, 0.4696], ["O", 0.3678, 0.6615, 0.4442], ["Mg", 0.7751, 0.5826, 0.1767], ["Mg", 0.5579, 0.2407, 0.7231], ["Mg", 0.3939, 0.4728, 0.2949], ["O", 0.2375, 0.7494, 0.8579], ["O", 0.155, 0.1368, 0.9408], ["Mg", 0.9223, 0.7368, 0.0716], ["O", 0.1025, 0.6905, 0.0663], ["O", 0.0148, 0.5669, 0.8052], ["O", 0.8119, 0.9579, 0.553], ["O", 0.6519, 0.8468, 0.7101], ["O", 0.2989, 0.0295, 0.766], ["Mg", 0.5612, 0.8855, 0.3199]]}, "structure_after_r2scan": {"lattice_angstrom": [[11.389, 0.147, 0.129], [0.147, 11.318, -0.23], [0.129, -0.23, 11.414]], "sites_fractional": [["Mg", 0.93, 0.0253, 0.1474], ["Mg", 0.5892, 0.1335, 0.2598], ["Mg", 0.7848, 0.2143, 0.0715], ["O", 0.3857, 0.7845, 0.6676], ["O", 0.8055, 0.4309, 0.4622], ["Mg", 0.1146, 0.8607, 0.1601], ["Mg", 0.5885, 0.0674, 0.0189], ["Mg", 0.7868, 0.5715, 0.569], ["Mg", 0.3358, 0.6462, 0.7618], ["O", 0.2946, 0.226, 0.5865], ["O", 0.4273, 0.8017, 0.2461], ["Mg", 0.8841, 0.3971, 0.7587], ["O", 0.6232, 0.55, 0.0802], ["O", 0.6178, 0.5834, 0.5593], ["O", 0.4365, 0.1818, 0.3413], ["O", 0.6561, 0.2745, 0.3526], ["O", 0.0942, 0.0245, 0.2285], ["O", 0.8732, 0.307, 0.9235], ["Mg", 0.746, 0.4544, 0.9783], ["Mg", 0.0749, 0.7458, 0.7663], ["Mg", 0.807, 0.8133, 0.6299], ["O", 0.1445, 0.7922, 0.3139], ["Mg", 0.3887, 0.81, 0.5014], ["O", 0.0978, 0.5745, 0.4103], ["O", 0.841, 0.9235, 0.2618], ["Mg", 0.1636, 0.9649, 0.3904], ["Mg", 0.1073, 0.4844, 0.7014], ["O", 0.876, 0.5738, 0.0015], ["O", 0.2829, 0.4979, 0.6732], ["Mg", 0.6282, 0.0057, 0.7842], ["O", 0.1011, 0.405, 0.0468], ["Mg", 0.2902, 0.3946, 0.8188], ["O", 0.5593, 0.5067, 0.3219], ["Mg", 0.8599, 0.6523, 0.8443], ["Mg", 0.2801, 0.2168, 0.4073], ["Mg", 0.2113, 0.0901, 0.1139], ["Mg", 0.1194, 0.2533, 0.6043], ["Mg", 0.3374, 0.1317, 0.9019], ["O", 0.2526, 0.5512, 0.223], ["O", 0.619, 0.1628, 0.8749], ["Mg", 0.8248, 0.7697, 0.3412], ["Mg", 0.7249, 0.8969, 0.1353], ["O", 0.524, 0.637, 0.7977], ["O", 0.2933, 0.4073, 0.4265], ["Mg", 0.2401, 0.58, 0.5125], ["Mg", 0.8228, 0.3076, 0.3164], ["O", 0.7529, 0.7891, 0.9898], ["O", 0.5431, 0.0912, 0.6339], ["O", 0.0888, 0.9296, 0.7706], ["Mg", 0.3747, 0.8811, 0.8139], ["Mg", 0.7863, 0.1873, 0.8211], ["Mg", 0.7945, 0.0323, 0.3928], ["O", 0.9027, 0.7971, 0.7683], ["Mg", 0.3855, 0.2341, 0.1875], ["Mg", 0.5938, 0.7759, 0.9036], ["Mg", 0.0464, 0.7423, 0.4797], ["O", 0.4561, 0.7276, 0.0178], ["Mg", 0.3682, 0.0741, 0.6157], ["O", 0.8855, 0.1748, 0.4182], ["O", 0.7778, 0.0386, 0.0481], ["Mg", 0.3702, 0.3744, 0.5747], ["O", 0.0029, 0.3739, 0.3062], ["O", 0.556, 0.8173, 0.4792], ["Mg", 0.2965, 0.7131, 0.2919], ["O", 0.1252, 0.151, 0.4428], ["O", 0.5707, 0.9729, 0.1649], ["Mg", 0.169, 0.4157, 0.3091], ["O", 0.1329, 0.3295, 0.7865], ["O", 0.9106, 0.6626, 0.2301], ["Mg", 0.4223, 0.9052, 0.0933], ["Mg", 0.0599, 0.2763, 0.9333], ["O", 0.2509, 0.9013, 0.0635], ["Mg", 0.4976, 0.5538, 0.9511], ["Mg", 0.9882, 0.0725, 0.5097], ["O", 0.7856, 0.401, 0.161], ["O", 0.9253, 0.2014, 0.1661], ["O", 0.4272, 0.3874, 0.1284], ["Mg", 0.8482, 0.9184, 0.9197], ["O", 0.5145, 0.936, 0.9066], ["O", 0.2167, 0.2488, 0.2325], ["O", 0.0099, 0.1376, 0.6694], ["O", 0.0554, 0.915, 0.5209], ["Mg", 0.9706, 0.4743, 0.4446], ["Mg", 0.9589, 0.3732, 0.1413], ["O", 0.9979, 0.3947, 0.5998], ["O", 0.6105, 0.2272, 0.1107], ["O", 0.6262, 0.0344, 0.3979], ["O", 0.8685, 0.7022, 0.4989], ["O", 0.8064, 0.0225, 0.7983], ["Mg", 0.5223, 0.2947, 0.9706], ["Mg", 0.2751, 0.7095, 0.0051], ["O", 0.3145, 0.533, 0.9328], ["O", 0.7619, 0.2907, 0.6939], ["Mg", 0.2722, 0.4503, 0.0787], ["Mg", 0.9396, 0.9754, 0.6986], ["Mg", 0.628, 0.4223, 0.4566], ["Mg", 0.8527, 0.2866, 0.552], ["O", 0.9894, 0.8929, 0.0307], ["O", 0.1516, 0.7065, 0.6118], ["Mg", 0.1373, 0.0938, 0.7759], ["Mg", 0.6038, 0.3935, 0.1918], ["Mg", 0.0496, 0.1932, 0.2947], ["Mg", 0.5503, 0.7262, 0.6491], ["O", 0.298, 0.954, 0.5034], ["Mg", 0.6333, 0.9556, 0.5527], ["O", 0.6701, 0.7354, 0.2651], ["Mg", 0.0818, 0.6361, 0.2464], ["O", 0.3847, 0.1107, 0.0629], ["Mg", 0.5412, 0.6872, 0.159], ["Mg", 0.6195, 0.495, 0.7259], ["O", 0.6028, 0.4162, 0.8796], ["Mg", 0.1394, 0.9188, 0.9323], ["Mg", 0.1931, 0.8829, 0.6276], ["Mg", 0.0536, 0.5508, 0.975], ["O", 0.5375, 0.346, 0.5885], ["Mg", 0.5648, 0.6567, 0.4084], ["O", 0.7872, 0.5416, 0.738], ["O", 0.4041, 0.2746, 0.8461], ["Mg", 0.5557, 0.189, 0.4762], ["O", 0.3729, 0.6488, 0.4278], ["Mg", 0.7683, 0.584, 0.1726], ["Mg", 0.562, 0.2496, 0.7345], ["Mg", 0.3925, 0.4891, 0.3125], ["O", 0.2371, 0.7708, 0.8544], ["O", 0.151, 0.122, 0.9487], ["Mg", 0.9246, 0.7335, 0.0726], ["O", 0.1064, 0.6853, 0.0774], ["O", 0.0293, 0.5859, 0.8147], ["O", 0.8164, 0.9638, 0.5472], ["O", 0.6513, 0.8486, 0.7019], ["O", 0.3023, 0.0288, 0.7656], ["Mg", 0.5557, 0.8906, 0.3196]]}, "run_times": ["r²SCAN and HSE06 on the channel's crystal in our DFT code (8 atoms): 8 s on 16 vCPUs (Intel Xeon).", "melt, quench and vibrations of the glass with PET-MAD, 6 runs (132 atoms): 2,167 to 2,276 s each on 4 vCPUs (AMD EPYC).", "r²SCAN relaxation of the glass in our DFT code, 6 runs (132 atoms): 111 to 925 s each on 16 vCPUs (AMD EPYC, Intel Xeon).", "levels of the glass in our DFT code, once with HSE06 and twice with dielectric-dependent PBE0, 6 runs (132 atoms): 323 to 548 s each on 16 vCPUs (AMD EPYC).", "melt and quench of the insulator on the channel with PET-MAD, 10 runs (302 atoms): 716 to 2,872 s each on 16 vCPUs (AMD EPYC, Intel Xeon).", "r²SCAN relaxation of the stack in our DFT code, 10 runs (398 atoms): 146 to 767 s each on 16 vCPUs (AMD EPYC, Intel Xeon)."]}